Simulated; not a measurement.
{"material": "amorphous Si₈₆Sr₈Al₆ oxide", "nominal_atomic_percent": {"Al": 2.08, "O": 65.4, "Si": 29.76, "Sr": 2.77}, "how_its_cells_were_made": "The learned potential PET-MAD-S 1.6 cooled 6 melts of about 101 atoms (starting temperature 4200 to 4500 K) at 93 to 99 K/ps, with its pressure corrected to DFT's, to 45% of their starting temperature, and then to 300 K in a few ps. VASP, in r²SCAN+rVV10 without spin, then relaxed each glass's atoms and volume at 0 K. Springs kept the hot anions from pairing. So fast a quench leaves more disorder than a real glass has, and the composition may really crystallise or unmix.", "cell": "Number 4 of 6. One cell's values scatter about the glass's.", "atoms_in_the_cell": {"Al": 2, "O": 65, "Si": 30, "Sr": 2}, "structure": {"method": "A learned potential's quench, last relaxed in r²SCAN+rVV10 by our DFT code.", "cubic_cell_side_angstrom": 11.294, "positions_angstrom": {"Al": [[0.27, 0.37, 5.94], [4.94, 8.16, 6.94]], "O": [[9.49, 9.97, 3.15], [7.52, 0.43, 10.5], [1.32, 1.35, 0.35], [2.13, 6.13, 2.14], [8.38, 1.11, 8.12], [8.0, 6.42, 9.03], [10.5, 7.31, 9.08], [6.17, 8.15, 5.64], [8.11, 8.58, 7.52], [4.13, 7.81, 2.22], [7.1, 2.91, 2.5], [10.19, 9.23, 0.61], [8.6, 7.36, 5.18], [0.76, 3.54, 4.08], [3.97, 4.44, 2.98], [5.96, 2.03, 9.18], [5.35, 9.96, 0.09], [5.71, 3.56, 7.19], [2.97, 3.97, 5.41], [11.11, 3.48, 0.76], [3.51, 10.64, 3.76], [1.1, 4.08, 7.53], [1.37, 1.74, 5.97], [6.77, 2.68, 5.06], [2.43, 5.69, 9.07], [3.57, 0.83, 1.6], [9.86, 4.99, 10.27], [10.5, 2.56, 8.52], [10.34, 3.16, 6.03], [2.56, 10.27, 0.1], [5.79, 7.83, 8.43], [2.43, 3.65, 1.06], [4.4, 9.81, 6.73], [9.22, 0.35, 1.21], [5.38, 1.07, 3.47], [3.79, 8.05, 10.83], [1.91, 8.52, 3.44], [7.59, 9.58, 1.42], [3.33, 6.51, 4.42], [3.9, 10.45, 9.23], [10.08, 0.44, 9.98], [8.01, 9.92, 5.24], [4.19, 5.66, 0.64], [7.76, 4.95, 6.07], [10.93, 0.08, 7.58], [1.43, 3.41, 9.99], [7.76, 0.57, 3.72], [10.06, 0.48, 5.06], [6.26, 10.91, 8.26], [1.15, 10.43, 5.07], [4.31, 1.13, 7.4], [1.96, 8.4, 8.85], [10.15, 5.37, 4.75], [7.55, 8.85, 10.1], [9.94, 5.08, 7.75], [9.47, 3.23, 3.48], [3.56, 3.35, 8.58], [6.14, 7.55, 0.62], [8.91, 2.57, 11.0], [2.85, 1.95, 3.84], [5.37, 5.01, 5.09], [3.59, 7.06, 7.12], [1.36, 10.9, 2.38], [8.78, 4.6, 1.28], [7.83, 5.33, 3.55]], "Si": [[1.89, 10.12, 3.73], [3.88, 4.98, 4.52], [8.96, 10.93, 4.34], [4.85, 2.53, 8.08], [7.74, 8.48, 5.96], [9.68, 3.93, 0.13], [6.42, 4.06, 5.86], [8.28, 4.03, 2.68], [6.71, 9.03, 0.17], [7.03, 0.82, 9.0], [2.62, 7.11, 8.36], [8.59, 5.78, 4.93], [2.15, 0.19, 1.09], [9.98, 1.04, 8.45], [3.15, 4.92, 1.67], [10.54, 3.8, 4.56], [3.9, 9.69, 10.64], [9.24, 10.02, 1.54], [2.81, 7.26, 3.08], [2.16, 4.11, 8.75], [8.95, 0.96, 11.06], [7.35, 7.88, 8.79], [9.61, 6.04, 9.05], [1.96, 2.77, 4.92], [1.23, 2.97, 0.22], [6.79, 1.85, 3.68], [4.67, 10.89, 7.86], [10.78, 3.76, 7.47], [4.57, 7.23, 0.71], [3.81, 0.88, 3.2]], "Sr": [[11.24, 9.34, 9.77], [5.9, 9.65, 3.58]]}}, "density": {"method": "The volume that VASP's r²SCAN+rVV10 gave after the learned potential's quench.", "known_error": "It was 4% from the measured density (root mean square) in 45 oxide glasses and dense films.", "g_per_cm3": 2.43}, "thermal_conductivity": {"method": "Calculated by the harmonic theory of Allen and Feldman, in r²SCAN+rVV10 without spin, by our plane-wave PAW DFT code. That relaxed the cell's atoms again at its volume, to 0.003 eV/Å, and found its force constants by perturbation theory, at 500 eV and Γ. They were interpolated to 4×4×4 wavevectors, with the long-ranged forces of the Born charges. A mode's diffusivity sums its couplings to the others by the heat flux, and we gave that sum's delta function a Gaussian's standard deviation of 1.5 meV, which is four spacings of the lower half of the modes. The modes have Bose–Einstein statistics, and the structure is frozen at every temperature. Anharmonicity, the long free paths of sound waves, any electrons' heat and a film's interfaces are left out.", "known_error": "It usually reads low, and it failed its check on films. For about 55 bulk oxide glasses at room temperature, it gave a median 0.8 of the measured value, and 0.65 to 1.1 for eight in ten. About a quarter of those were measured as diffusivities, which we multiplied by our own heat capacities. For 19 oxide and nitride films the median was 0.8 too, but that range was 0.5 to 1.6, and it predicted the changes between one laboratory's films no better than assuming none. In–Zn and In–Ga–Zn oxides read 0.45 to 0.75, and no oxide of Hf or Zr could be checked. Other temperatures are nearly unchecked, and the cold values can be much lower still, as Si₃N₄'s was at 100 K.", "at_300_k_w_per_m_k": 0.884, "along_x_y_and_z_at_300_k_w_per_m_k": [0.912, 0.977, 0.763], "by_temperature_w_per_m_k": {"100 K": 0.449, "150 K": 0.615, "200 K": 0.732, "250 K": 0.818, "300 K": 0.884, "400 K": 0.976, "500 K": 1.04, "600 K": 1.07}}, "dielectric_response": {"method": "Perturbation theory in r²SCAN+rVV10 by our DFT code, on a shifted 2×2×2 mesh, with the ions' part from the harmonic modes at Γ. One soft mode can dominate that part in a cell.", "known_error": "These weren't themselves checked against measurements. In 356 oxide cells both constants were a median 2% above those of a method in VASP, whose static constant erred by about 25% against measured oxides. That one was 1.6 to 1.8 times too high for five of nine films with much La or Zr, and only 0.4 to 0.6 of the four highest measured constants, those of Nb₂O₅, SrTa₂O₆, LaLuO₃ and a bismuth borate.", "electronic_dielectric_constant": 2.24, "static_dielectric_constant": 4.69, "mean_born_charges_e": {"Al": 2.67, "O": -1.61, "Si": 3.14, "Sr": 2.44}}, "run_times": ["r²SCAN+rVV10 relaxation, perturbation theory with a field and Allen–Feldman sums in our DFT code (99 atoms): 386 s on 16 vCPUs (AMD EPYC)."]}